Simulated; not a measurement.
{"formula": "CaY2Te4", "space_group": "Cmcm", "property": "spin–orbit splittings at the band edges", "method": {"name": "r²SCAN with spin–orbit coupling", "program": "dft", "known_error": "In our tests on 11 semiconductors with no atom heavier than tellurium, r²SCAN's split-off energies were typically 5% under the measured ones (in Carrier and Wei, arXiv:cond-mat/0403409), while its gaps are usually too narrow, and its spin splittings have had only one test against measurement (Sakano et al., arXiv:1205.3005)."}, "notes": ["The bands, and so the gap, were made self-consistent with spin–orbit coupling, with no atom moved.", "The crystal has an inversion, which with time reversal keeps every level twofold, so no band's spins are split.", "Coordinates of k are in the reciprocal axes of the conventional cell.", "The remaining notes are on the crystal's structure and ground state.", "Without spin–orbit coupling, a narrow gap in r²SCAN+rVV10 of a compound of Sb, Te, Hg or Tl can be too wide as well as too narrow.", "With spin–orbit coupling a gap in r²SCAN+rVV10 is usually too narrow, so it needn't be nearer the real one than the gap without."], "caution": "The crystal's structure or ground state is in some doubt; see the notes after the results.", "values": {"r²SCAN_gap_without_the_coupling_eV": 0.72, "r²SCAN_gap_with_the_coupling_eV": 0.53, "valence_top_at": "Γ", "conduction_bottom_at": "zone-boundary point k = (0, 1, 0)", "valence_spin_splitting_meV": 0, "valence_spin_splitting_coefficient_α_eV_Å": 0, "conduction_spin_splitting_meV": 0, "conduction_spin_splitting_coefficient_α_eV_Å": 0}, "structure": {"cell": {"a": 4.323, "b": 14.258, "c": 15.008}, "sites": [["Ca", "4c", 0, 0.1148, 0.25], ["Y", "8f", 0, 0.3653, 0.0699], ["Te", "4a", 0, 0, 0], ["Te", "4c", 0, 0.4572, 0.25], ["Te", "8f", 0, 0.276, 0.6194]], "relaxed_in": "r²SCAN+rVV10", "starting_structure": "a calculated one from the Alexandria database"}, "ground_state": {"method": "r²SCAN+rVV10", "program": "dft", "energy_above_hull_meV_per_atom": 37, "magnetic_order": "none"}, "notes_on_the_results": {"notes": ["Without the coupling, the valence edge at Γ has three levels within 248 meV. With it, the second pair of levels there lies 160 meV lower than the first, and the third 568 meV lower. The closest fit to one threefold level has a split-off energy of 456 meV. That doesn't count as a value, since without the coupling another level lies 444 meV lower, and the coupling here may be strong enough to mingle the two.", "Without the coupling, the conduction edge isn't a threefold level that lies clear of the other bands, so it gets no split-off energy.", "The remaining notes are on the crystal's structure and ground state.", "Another structure of this formula, one from the Materials Project in space group P2/m, lies 24 meV per atom below the crystal."]}, "run_times": {"this_property": ["r²SCAN single point, 2 runs (14 atoms): 28 s (24 k-points) and 53 s (96 k-points) on 4 vCPUs (Intel Xeon).", "r²SCAN single point with band energies (14 atoms, 54 k-points, bands at 84 k-points): 16 s on 16 vCPUs (AMD EPYC).", "r²SCAN single point with band energies (14 atoms, 54 k-points, bands at 15 k-points): 55 s on 4 vCPUs (Intel Xeon).", "r²SCAN+SOC single point with band energies (14 atoms, 40 k-points, with a search for the band edges over many further k-points): 33 s on 16 vCPUs (Intel Xeon).", "Together these used 22 vCPU-minutes."]}}